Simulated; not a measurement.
{"formula": "RbC2O2", "space_group": "C2/m", "property": "spin–orbit splittings at the band edges", "method": {"name": "r²SCAN with spin–orbit coupling", "program": "dft", "known_error": "In our tests on 11 semiconductors with no atom heavier than tellurium, r²SCAN's split-off energies were typically 5% under the measured ones (in Carrier and Wei, arXiv:cond-mat/0403409), while its gaps are usually too narrow, and its spin splittings have had only one test against measurement (Sakano et al., arXiv:1205.3005)."}, "notes": ["The bands, and so the gap, were made self-consistent with spin–orbit coupling, with no atom moved.", "The crystal has an inversion, which with time reversal keeps every level twofold, so no band's spins are split.", "Coordinates of k are in the reciprocal axes of the conventional cell.", "The remaining notes are on the crystal's structure and ground state.", "The gap in r²SCAN is typically 20 to 30% too narrow, by our tests."], "structure": {"cell": {"a": 10.587, "b": 6.816, "c": 4.544, "beta": 92.59}, "sites": [["Rb", "4i", 0.1541, 0, 0.2942], ["C", "8j", 0.0508, 0.3918, 0.894], ["O", "8j", 0.1114, 0.26, 0.7706]], "relaxed_in": "r²SCAN", "starting_structure": "a calculated one from the Materials Project"}, "values": {"r²SCAN_gap_without_the_coupling_eV": 3.03, "r²SCAN_gap_with_the_coupling_eV": 3.03, "valence_top_at": "near k = (0.04, 0.4, −0.48)", "conduction_bottom_at": "zone-boundary point k = (1, 0, 0)", "valence_spin_splitting_meV": 0, "valence_spin_splitting_coefficient_α_eV_Å": 0, "conduction_spin_splitting_meV": 0, "conduction_spin_splitting_coefficient_α_eV_Å": 0}, "ground_state": {"method": "r²SCAN", "program": "dft", "energy_above_hull_meV_per_atom": 247, "magnetic_order": "none"}, "notes_on_the_results": {"notes": ["Without the coupling, neither edge is a threefold level that lies clear of the other bands, so no split-off energy is given."]}, "run_times": {"this_property": ["r²SCAN+SOC single point with band energies (10 atoms, 60 k-points, with a search for the band edges over many further k-points): 9 s on 16 vCPUs (AMD EPYC)."]}}